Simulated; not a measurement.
{"formula": "Al4SiC4", "space_group": "P6_3mc", "property": "Bader charges", "method": {"name": "r²SCAN, with Bader's analysis of the density", "program": "our DFT code", "known_error": "In our tests on over 100 crystals, our DFT code's and VASP's mean charges of an element differed by 0.01 e in the median, and by about 0.3 e at most, in perchlorates, where our DFT code's match a calculation with all the electrons."}, "notes": ["Sites are numbered by element in the order of the structure's list, and are given only where an element's atoms differ by 0.05 e or more.", "A Bader charge is not an oxidation state: in a salt it's usually smaller, and in an alloy it also counts how the atoms share the space.", "Our own script averages the atoms' charges, and gives any maximum of the density on a bond between two like atoms of a non-metal or metalloid to those atoms.", "The remaining notes are on the crystal's structure and ground state.", "The gap in r²SCAN is typically 20 to 30% too narrow, by our tests."], "caution": "The crystal's structure or ground state is in some doubt; see the notes after the results.", "structure": {"cell": {"a": 3.276, "c": 21.687}, "sites": [["Al", "2a", 0, 0, 0], ["Al", "2b", "1/3", "2/3", 0.0849], ["Al", "2b", "1/3", "2/3", 0.3035], ["Al", "2b", "1/3", "2/3", 0.8956], ["Si", "2a", 0, 0, 0.1858], ["C", "2a", 0, 0, 0.1], ["C", "2a", 0, 0, 0.3488], ["C", "2b", "1/3", "2/3", 0.2132], ["C", "2b", "1/3", "2/3", 0.9836]], "relaxed_in": "r²SCAN", "starting_structure": "a measured one from the Crystallography Open Database"}, "values": {"mean_charges_e": {"Al": 2.38, "Si": 2.75, "C": -3.07}, "charges_of_unlike_sites_e": {"Al1": 2.41, "Al2": 2.42, "Al3": 2.34, "Al4": 2.36, "C1": -3.12, "C2": -3.2, "C3": -2.79, "C4": -3.16}, "mean_basin_volumes_Å3": {"Al": 4.3, "Si": 5.1, "C": 19.6}}, "ground_state": {"method": "r²SCAN", "program": "our DFT code", "energy_above_hull_meV_per_atom": 51, "magnetic_order": "none"}, "notes_on_the_results": {"notes": ["The remaining notes are on the crystal's structure and ground state.", "Learned potentials relaxed some other structures of this formula and put them higher, and DFT didn't calculate them, so one may still be lower."]}, "run_times": {"this_property": ["Our DFT code, r²SCAN single point with Bader charges (18 atoms, 242 k-points): 16 s on 4 vCPUs (AMD EPYC)."]}}